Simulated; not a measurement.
{"formula": "SnF2", "space_group": "P4_2/mnm", "property": "refractive index and optical absorption", "method": {"name": "r²SCAN by independent particles, moved to HSE06's gap, without excitons, local fields, phonons or spin–orbit coupling", "program": "dft", "known_error": "In our tests on 54 crystals with direct gaps over 1.2 eV, it missed the refractive index measured below the gap by 3% on average, while Abbe numbers were about a quarter too high, and absorption near the edge was often only half the measured."}, "notes": ["The onsets share the error of HSE06's gap. In our tests on 31 oxides and halides of Zn, Cd, Ga, In, Ge, Sn or Sb, HSE06's gap was nearly always narrower than the measured one, by 0.55 eV on average.", "The remaining notes are on the crystal's structure and ground state.", "The gap of a halide in r²SCAN is typically 25 to 35% too narrow, by our tests."], "caution": "Some of these results are doubtful; see the notes after them.", "structure": {"cell": {"a": 5.425, "c": 3.875}, "sites": [["Sn", "2a", 0, 0, 0], ["F", "4f", 0.3087, 0.3087, 0]], "relaxed_in": "r²SCAN", "starting_structure": "a calculated one from the Open Quantum Materials Database"}, "values": {"refractive_index_at_long_wavelengths": 1.88, "electronic_permittivity": 3.54, "refractive_index_at_589_nm": 1.96, "refractive_index_at_589_nm_by_polarisation": {"across c": 1.97, "along c": 1.94}, "birefringence_at_long_wavelengths": 0.01, "birefringence_at_589_nm": 0.03, "abbe_number": 15, "onset_of_direct_absorption_at_1_per_μm_eV": 3.75, "onset_above_band_gap_eV": 0.24, "onset_of_direct_absorption_at_10_per_μm_eV": 4.16, "direct_absorption_at_589_nm_per_μm": 0, "efficiency_of_an_ideal_solar_cell_0.5_μm_thick_by_direct_absorption_percent": 0.3}, "ground_state": {"method": "r²SCAN", "program": "dft", "energy_above_hull_meV_per_atom": 195, "magnetic_order": "none"}, "notes_on_the_results": {"notes": ["Every transition is moved up by 0.75 eV, which makes the least direct gap 3.75 eV, as in HSE06. The band gap in HSE06 is 3.51 eV, and without phonons nothing is absorbed between the two.", "The transition across r²SCAN's least direct gap, at Γ, is allowed: its Kane energy 2|p|²/m is 2.97 eV, as a mean over polarisations (4.5 across c and 0.00 along c). That is summed over the 2 transitions within about 0.03 eV of the lowest.", "Some polarisation reaches 1 per μm at 3.75 eV, and at 4.54 eV all of them do, a spread of 0.79 eV. By axis, it is first reached at 3.75 eV across c and 4.54 eV along c.", "Up to 11 eV, the mean ε₂, smoothed by 0.1 eV, has peaks of 6.8 at 5.0 eV, 2.7 at 6.5 eV and 3.5 at 8.5 eV.", "Spin–orbit coupling, which is left out, narrows the least direct gap by 0.17 eV, and may move the onsets by as much.", "The remaining notes are on the crystal's structure and ground state.", "The crystal lies 195 meV per atom above another structure of this formula, one from our own calculations in space group Pbcn.", "Another structure of this formula, a measured one (COD 1523455) in space group C2/c, lies 190 meV per atom below the crystal."]}, "run_times": {"this_property": ["HSE06 single point with band energies (6 atoms, 108 k-points, bands at 1 k-point): 4 s on 16 vCPUs (AMD EPYC).", "r²SCAN single point with independent-particle optics (6 atoms, 175 k-points, 51 bands, k·p interpolation between the k-points): 23 s on 4 vCPUs (Intel Xeon).", "r²SCAN single point with independent-particle optics (6 atoms, 175 k-points, 1 k-point for the optics, 12 empty bands): 7 s on 4 vCPUs (Intel Xeon).", "Together these used 3.1 vCPU-minutes."]}}